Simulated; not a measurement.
{"formula": "TaCuGaAl", "space_group": "Pmmm", "property": "electric field gradients and quadrupole couplings", "method": {"name": "r²SCAN", "program": "dft", "known_error": "In our tests on 74 crystals, 83 quadrupole couplings of various elements lay typically 10% from the measured ones, and within 25% four times in five, though small ones can be far off."}, "notes": ["The gradients are for atoms at rest. Vzz is the tensor's principal value of largest size. A coupling is the size of eQVzz/h, for the isotope's tabulated quadrupole moment Q (Stone, IAEA, INDC(NDS)-0833, 2021).", "Spin–orbit coupling is left out, which can move the gradients at and beside Ta. In our tests it moved some heavy elements' by next to nothing, and Bi's in Bi₂Se₃ by over half."], "caution": "Some of these results are doubtful; see the notes after them.", "values": {"sites": {"Ta": {"Vzz_1e21_V_per_m2": 5.53, "asymmetry": 0.62, "isotope": "181Ta", "quadrupole_coupling_size_MHz": 424, "highest_NQR_line_MHz": 87.1}, "Cu": {"Vzz_1e21_V_per_m2": 4.29, "asymmetry": 0.33, "Vzz_axis": "along a", "isotope": "63Cu", "quadrupole_coupling_size_MHz": 22.8, "highest_NQR_line_MHz": 11.6}, "Ga": {"Vzz_1e21_V_per_m2": 9.16, "asymmetry": 0.2, "isotope": "69Ga", "quadrupole_coupling_size_MHz": 37.9, "highest_NQR_line_MHz": 19.1}, "Al": {"Vzz_1e21_V_per_m2": 3.21, "asymmetry": 0.47, "isotope": "27Al", "quadrupole_coupling_size_MHz": 11.4, "highest_NQR_line_MHz": 3.28}}}, "structure": {"cell": {"a": 3.79, "b": 3.887, "c": 3.958}, "sites": [["Ta", "1a", 0, 0, 0], ["Cu", "1g", 0, 0.5, 0.5], ["Ga", "1f", 0.5, 0.5, 0], ["Al", "1d", 0.5, 0, 0.5]], "relaxed_in": "r²SCAN", "starting_structure": "a calculated one from the Alexandria database"}, "ground_state": {"method": "r²SCAN", "program": "dft", "energy_above_hull_meV_per_atom": 62, "magnetic_order": "none"}, "notes_on_the_results": {"notes": ["By Löwdin's projections, Cu's d orbitals hold 9.67 electrons, and dxy + dx²−y² − (dxz + dyz)/2 − dz² is −0.04, with z along the axis of Vzz. These counts move charge from anions to cations, so they compare only between sites with like neighbours, and to about 0.03 electron. A positive imbalance makes Vzz more positive, but uneven p orbitals, which aren't counted, often outweigh it.", "At Ta, Ga and Al, a coarser mesh of k-points may change the gradient by up to a quarter, or by 0.04 × 10²¹ V/m² where it is small."]}, "run_times": {"this_property": ["r²SCAN single point with electric field gradients, 2 runs (4 atoms): 12 s (6,720 k-points) and 25 s (16,800 k-points) on 16 vCPUs (AMD EPYC).", "r²SCAN single point (4 atoms, 3,456 k-points): 24 s on 4 vCPUs (AMD EPYC).", "Together these used 11 vCPU-minutes."]}}